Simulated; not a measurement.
{"formula": "RbAgTe", "space_group": "P6_3/mmc", "property": "refractive index and optical absorption", "method": {"name": "r²SCAN+rVV10 by independent particles, moved to HSE06's gap, without excitons, local fields, phonons or spin–orbit coupling", "program": "dft", "known_error": "In our tests on 54 crystals with direct gaps over 1.2 eV, it missed the refractive index measured below the gap by 3% on average, while Abbe numbers were about a quarter too high, and absorption near the edge was often only half the measured."}, "notes": ["If p, d or f levels of Te form a band edge, spin–orbit coupling mixes them, which can shrink the spread between polarisations.", "The onsets share the error of HSE06's gap. In our tests on 80 compounds of Cu or Ag, HSE06 missed the measured gap by 0.35 eV on average, and was usually too narrow.", "The remaining notes are on the crystal's structure and ground state.", "r²SCAN+rVV10 puts Cu's and Ag's filled d levels too high, so such a compound's gap is typically 0.6 to 1.1 eV too narrow, and can close.", "With spin–orbit coupling a gap in r²SCAN+rVV10 is usually too narrow, so it needn't be nearer the real one than the gap without."], "caution": "Some of these results are doubtful; see the notes after them.", "structure": {"cell": {"a": 4.796, "c": 10.058}, "sites": [["Rb", "2a", 0, 0, 0], ["Ag", "2c", "1/3", "2/3", 0.25], ["Te", "2d", "1/3", "2/3", 0.75]], "relaxed_in": "r²SCAN+rVV10", "starting_structure": "a calculated one from the Open Quantum Materials Database"}, "values": {"refractive_index_at_long_wavelengths": 2.49, "electronic_permittivity": 6.19, "refractive_index_at_589_nm": 2.82, "refractive_index_at_589_nm_by_polarisation": {"across c": 3.09, "along c": 2.2}, "birefringence_at_long_wavelengths": 0.574, "birefringence_at_589_nm": 0.888, "abbe_number": null, "onset_of_direct_absorption_at_1_per_μm_eV": 1.41, "onset_above_band_gap_eV": 0.02, "onset_of_direct_absorption_at_10_per_μm_eV": 2.15, "direct_absorption_at_589_nm_per_μm": 8.5, "efficiency_of_an_ideal_solar_cell_0.5_μm_thick_by_direct_absorption_percent": 32.3}, "ground_state": {"method": "r²SCAN+rVV10", "program": "dft", "energy_above_hull_meV_per_atom": 0, "magnetic_order": "none"}, "notes_on_the_results": {"notes": ["Every transition is moved up by 0.46 eV, which makes the least direct gap 1.39 eV, as in HSE06. That is also its band gap.", "The transition across r²SCAN+rVV10's least direct gap, at Γ, is allowed: its Kane energy 2|p|²/m is 6.71 eV, as a mean over polarisations (10 across c and 0.00 along c). That is summed over the 2 transitions within about 0.03 eV of the lowest.", "Some polarisation reaches 1 per μm at 1.40 eV, and at 3.04 eV all of them do, a spread of 1.65 eV. By axis, it is first reached at 1.40 eV across c and 3.04 eV along c.", "Up to 8 eV, the mean ε₂, smoothed by 0.1 eV, has peaks of 2.9 at 2.3 eV and 11 at 4.2 eV.", "Light of 589 nm lies above the direct gap, so the index there is the real part of a complex one, which we haven't tested and which can change fast with the wavelength. The mean index doesn't rise from 656 nm to 486, where it is 2.76 and 2.56, so it has no Abbe number.", "Sunlight (AM1.5G) offers 33.3 mA/cm² above the band gap of 1.39 eV, of which a film 500 nm thick on a mirror, with no reflection at its front, absorbs 32.1. With only the radiative loss of a perfect absorber with that gap, a film's efficiency would be 32.3%.", "Spin–orbit coupling, which is left out, narrows the least direct gap by 0.20 eV, and may move the onsets by as much. The absorption at 589 nm could then be much stronger."]}, "run_times": {"this_property": ["HSE06 single point with band energies (6 atoms, 108 k-points, bands at 1 k-point): 15 s on 16 vCPUs (AMD EPYC).", "HSE06 single point (6 atoms, 108 k-points): 12 s on 16 vCPUs (Intel Xeon).", "r²SCAN+rVV10 single point with independent-particle optics (6 atoms, 256 k-points, 79 bands, k·p interpolation between the k-points): 49 s on 4 vCPUs (Intel Xeon).", "r²SCAN+rVV10 single point with independent-particle optics (6 atoms, 256 k-points, 1 k-point for the optics, 11 empty bands): 24 s on 4 vCPUs (Intel Xeon).", "Together these used 12 vCPU-minutes."]}}